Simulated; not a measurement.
{"formula": "LaSn2Se4", "space_group": "Cmcm", "property": "orbital make-up of the electronic states", "method": {"name": "r²SCAN+rVV10, with Löwdin's projections of the states", "program": "our DFT code", "known_error": "In our tests on 61 crystals, our DFT code and VASP agreed within 0.05 eV on a centre and 1 point on a share nine times in ten, but another choice of orbitals often changes a share by 10 to 60% of itself, and typically moves a centre by 0.1 eV, or by 0.3 for an early metal's d and 0.7 for a metal's p."}, "notes": ["Our DFT code projects the states on free atoms' orbitals, made orthogonal by Löwdin's method, and our own script averages over energy, so counts and shares are approximate.", "A shell's centre is the mean energy of the middle 80% of its filled states, over all its element's atoms, and its marks are the means around their 10% and 90% points. Its count includes its share of the bonds, so a formally empty shell has one too.", "Energies are from the Fermi level, and states are counted down to −12 eV, or −17 for La 5d, Sn 5s, Sn 5p and Se 4p. A shell may have gaps between its marks, so its centre is a mean and needn't be a level. Weight in a distant band can pull a mark far out, and the centre too.", "Densities of states are of both spins, and are converged to about 5%, except beside narrow peaks and in dips. Those at the Fermi level are averaged over about 0.1 eV, so beside a steep edge they take in its tail.", "The rest of the states lies in shells that aren't named, such as most elements' outer s, or in no orbital, as between the atoms. Most metals' empty p shells aren't projected on, so their neighbours' counts and shares take in part of that weight.", "The d shell of La is wide enough to take in part of the neighbours' states, so its weight in the filled states and at the Fermi level can be too high.", "The f shell of La is empty in the free atom, so its count is mixed in from other states, and its weight in the filled states and at the Fermi level depends much on the projection.", "These states are calculated without spin–orbit coupling, which would split Se 4p and Sn 5p."], "values": {"filled_shells": {"La 5d": {"electrons_per_atom": 1.8, "centre_eV": null, "lower_mark_eV": null, "upper_mark_eV": -0.9}, "La 4f": {"electrons_per_atom": 0.2, "centre_eV": -1.91, "lower_mark_eV": -3.6, "upper_mark_eV": -0.3}, "Sn 5s": {"electrons_per_atom": 1.7, "centre_eV": -6.06, "lower_mark_eV": -10.0, "upper_mark_eV": -0.4}, "Sn 5p": {"electrons_per_atom": 1.8, "centre_eV": null, "lower_mark_eV": null, "upper_mark_eV": -2.1}, "Se 4p": {"electrons_per_atom": 4.5, "centre_eV": -2.88, "lower_mark_eV": -5.5, "upper_mark_eV": -1.2}}, "states_at_the_fermi_level_per_eV_per_atom": 0.46, "mean_states_per_eV_per_atom_in_ranges_from_the_fermi_level": {"−1.5 to 0 eV": 0.31, "−0.3 to 0 eV": 0.46, "0 to 0.3 eV": 0.34, "0 to 1.5 eV": 0.11}, "shares_at_the_fermi_level_percent": {"Se 4p": 50, "Sn 5s": 28, "La 5d": 8, "Sn 5p": 7, "La 4f": 3, "the rest": 4}, "states_at_the_fermi_level_per_eV_per_atom_of_its_element": {"La 5d": 0.25, "La 4f": 0.1, "Sn 5s": 0.45, "Sn 5p": 0.11, "Se 4p": 0.4}}, "structure": {"cell": {"a": 4.122, "b": 13.456, "c": 13.817}, "sites": [["La", "4c", 0, 0.1098, 0.25], ["Sn", "8f", 0, 0.3674, 0.0631], ["Se", "4a", 0, 0, 0], ["Se", "4c", 0, 0.4516, 0.25], ["Se", "8f", 0, 0.278, 0.6229]], "relaxed_in": "r²SCAN+rVV10", "starting_structure": "a calculated one from the Alexandria database"}, "ground_state": {"method": "r²SCAN+rVV10", "program": "our DFT code", "energy_above_hull_meV_per_atom": 96, "magnetic_order": "none"}, "notes_on_the_results": {"notes": ["Part of La 5d lies far down, among the s bands, which pull its lower mark down to −11.5 eV, and can pull its centre too, which comes out at −3.50 eV, so neither is given as a value.", "Part of Sn 5p lies far down, among the s bands, which pull its lower mark down to −13.2 eV, and can pull its centre too, which comes out at −4.97 eV, so neither is given as a value.", "Within 1.5 eV of the Fermi level the density of states, per eV and atom and averaged over about 0.1 eV, is highest (0.54) at −0.35 eV. It stays above half of that from −0.58 to +0.23 eV. Unaveraged, it is under 0.002, as in a gap or a very light band, from about +0.72 to +1.02 eV."]}, "run_times": {"this_property": ["Our DFT code, r²SCAN+rVV10 single point with density of states (14 atoms, 243 k-points, 1,445-point k-mesh for the density of states): 2.2 min on 16 vCPUs (Intel Xeon)."]}}